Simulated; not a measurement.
{"fragment": "PH2", "formula": "PH2", "face": "CoSi₂(110)", "about": "Part of a network of reactions for the thermal atomic layer deposition of CoSi2 on itself. The slab was cut from the crystal at rev-vdW-DF2's lattice (a = 5.349 Å), and is 7.6 Å thick, with its lowest 60% of atoms held and Co and Si outermost. In rev-vdW-DF2 its surface energy is 16% above that of the lowest face that was tried, (111), at chemical potentials midway between those of the film's equilibria with its two neighbouring solids. In rev-vdW-DF2's tests of this slab with Cl, CO and an adatom, a finer k-mesh than the energies' moved an energy of adsorption by up to 0.03 eV (1.8%), a wider cell (where the site was the same) by 0.02 eV (1.3%), and more held layers by 0.03 eV (1.8%), where the percentages are of those energies' mean size.", "method": "Plane-wave PAW DFT. rev-vdW-DF2 made the structures and vibrations, from starts that learned potentials proposed, and r²SCAN+rVV10, optB88-vdW and RPBE are single points on those structures. optB88-vdW is close kin to rev-vdW-DF2, so their agreement shows little, and RPBE has no dispersion, so it binds large fragments too weakly. A star marks what is adsorbed. Each fragment is alone in its cell on a clean face, where a film that grows is crowded and rough. Energies are electronic, with no zero-point energy unless they say so. The slab is Co30Si60, with its lowest 54 atoms held, in a cell of 1.21 nm² by 22.5 Å, with a dipole correction. Its k-mesh is 2×2 shifted for structures and 3×3 shifted for energies, which are extrapolated from a Gaussian smearing of 0.2 eV. Each energy had a search for lower electronic states. rev-vdW-DF2's also tested for a magnet, and the other methods have spin only where it found one. Free molecules and solids were relaxed in rev-vdW-DF2 too, in cells and meshes of their own, and each method has one cutoff for them and the slab. Atoms count as bonded within 1.22 times the sum of their covalent radii plus 0.1 Å, and hollows of different stacking aren't told apart. Wavenumbers are with the slab held still, so by the reduced mass the stretch of a bond to one of its atoms is too low, by up to about half where that atom is much the lighter.", "search": "The learned potential PET-MAD relaxed 32 starts, which were made by docking it at random sites. It then tried 16 changes to the lowest. Another learned potential relaxed 96 more starts. DFT relaxed 2 of the proposed structures.", "known_errors": ["Against 9 binding energies of H, O and small molecules on Ru, Rh and Ir, derived from measurements, the mean absolute error was 0.33 eV (29% of the mean size) in rev-vdW-DF2, 0.49 (43%) in r²SCAN+rVV10, 0.33 (29%) in optB88-vdW and 0.29 (25%) in RPBE. In rev-vdW-DF2, all of them were too strong. RPBE's error is mostly that of NH₃ and two alkanes, which it binds too weakly or not at all. In rev-vdW-DF2, 7 differences between them of over 0.2 eV (0.61 on average) were 25% off, and 100% had the right sign. So rev-vdW-DF2 missed our pass mark (0.2 eV and 25%, with differences under 50% off and 85% right in sign). Trends between faces are barely tested. No measured case had a halogen, a precursor or a large ligand, or was on Mo or a compound.", "A random 75 early fragments were searched again, about three times as hard and from another seed. In rev-vdW-DF2 that found a state over 0.1 eV lower (3% of a mean formation energy) in 6 of them, by at most 0.8 eV. The larger ones among them had had about 50 to 65 starts on PET-MAD, where later ones have 112."], "formation_energy_eV": {"reaction": "PH3(g) → PH2* + 0.5 H2(g)", "rev-vdW-DF2": -1.18, "r²SCAN+rVV10": -1.37, "optB88-vdW": -1.15, "RPBE": -0.73, "range": "0.64 eV, 58% of their mean size (0.22 eV without RPBE)", "signs": "agree"}, "in_rev-vdW-DF2": {"bonded": "P to 1 Co and 1 Si", "bonds_to_the_slab_Å": {"P1–Co(s)": [2.19], "P1–Si(s)": [2.27]}, "own_bonds_Å": {"P1–H2": 1.42, "P1–H3": 1.42}, "bader_charge_e": -0.35, "bader_charges_e": {"P1": 0.52, "H2": -0.43, "H3": -0.44}, "work_function_eV": {"clean": 5.09, "with_it": 4.75}, "d_band_centre_of_the_bonded_atoms_when_clean_eV": -1.17, "largest_move_of_a_slab_atom_Å": 0.2, "wavenumbers_cm-1": "110 217 310 441 494 549 1045 2316 2345", "poses_and_their_eV_above_it_on_the_structures_mesh": [["P to 1 Co and 1 Si", 0.0], ["P to 1 Co and 1 Si; H to 1 Co", 0.33]], "structure_Å": "P1 0.00 0.00 1.81; H2 0.75 -0.56 2.88; H3 -1.31 0.03 2.35; Co(s) 0.79 1.12 0.11; Si(s) 0.27 -1.34 0.00"}, "run_times": ["a search for a fragment's poses with the learned potential PET-MAD (93 atoms): 305 s on 16 vCPUs (Intel Xeon).", "relaxations with a learned potential, and not DFT (93 atoms): 5 s on one shared H100.", "rev-vdW-DF2 relaxation of a slab, 3 runs (90 to 93 atoms): 25 to 108 s each on 16 vCPUs (AMD EPYC).", "rev-vdW-DF2 single point on a slab, with a search for lower electronic states, 3 runs (90 to 93 atoms): 28 to 706 s each on 16 vCPUs (AMD EPYC, Intel Xeon).", "r²SCAN+rVV10 single point on a slab, with a search for lower electronic states, 2 runs (90 to 93 atoms): 224 to 234 s each on 16 vCPUs (Intel Xeon).", "optB88-vdW single point on a slab, with a search for lower electronic states, 2 runs (90 to 93 atoms): 46 to 64 s each on 16 vCPUs (Intel Xeon).", "RPBE single point on a slab, with a search for lower electronic states, 2 runs (90 to 93 atoms): 34 to 50 s each on 16 vCPUs (AMD EPYC, Intel Xeon).", "rev-vdW-DF2 force constants of an adsorbate by finite differences in the DFT code (93 atoms): 293 s on 16 vCPUs (AMD EPYC)."]}